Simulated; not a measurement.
{"formula": "NbSe2", "space_group": "P6_3/mmc", "property": "relaxed structure and formation energy", "method": {"name": "r²SCAN+rVV10", "program": "dft", "known_error": "On layered crystals in our tests, it missed measured formation enthalpies by 0.08 eV per atom and volumes by 1.9% on average. Its competing phases and elements may have used any of our builds. Put on one zero, their energies agreed within 0.13 meV per atom in nine of ten, but about one magnetic run in fifty ended in another state."}, "notes": ["A learned potential took the relaxation's first steps, and DFT finished it. No distortion of lower symmetry was looked for, except any that an order of spins or orbitals brings, so the crystal may be unstable against one.", "The hull is built from a list of measured and predicted phases of these elements, in the same method. Most of those were relaxed by a learned potential and then loosely by DFT, which in a few left the potential's cell as it was.", "In our tests the cohesive energies of 22 transition metals missed by 0.4 eV per atom on average, and a compound carries its elements' errors in proportion.", "The states at the Fermi level are averaged over about 0.1 eV.", "The formation energy is relative to bcc Nb and trigonal Se.", "r²SCAN+rVV10 can give a metal moments that are too large, or that the real one lacks, and can choose the wrong order."], "caution": "Some of these results are doubtful; see the notes after them.", "values": {"formation_energy_eV_per_atom": -1.007, "energy_above_hull_meV_per_atom": 0, "cohesive_energy_eV_per_atom": 5.07, "band_gap_eV": 0.0, "states_at_fermi_level_per_eV_per_atom": 0.28, "unenhanced_sommerfeld_coefficient_mJ_per_K2_per_mol_of_atoms": 0.66, "density_g_per_cm3": 6.14, "volume_Å3_per_atom": 22.61, "magnetic_order": "ferromagnetic", "kind_of_order_is_decided_in_this_method": false, "net_moment_μB_per_formula_unit": 0.88, "dimensions_of_bonding": 2, "is_polar": false, "nearest_neighbours_Å": {"Nb–Se": 2.61}, "neighbours": {"Nb": "6 Se at 2.61 Å and 6 Nb at 3.47 Å [NbSe₆ trigonal prism]", "Se": "3 Nb at 2.61 Å"}, "lowest_mixture_of_other_formulas": [{"formula": "Nb7Se12", "space_group": "C2/m", "share_of_atoms": 0.704, "formation_energy_eV_per_atom": -1.029, "structure_is_by_analogy": true}, {"formula": "NbSe3", "space_group": "P2_1/m", "share_of_atoms": 0.296, "formation_energy_eV_per_atom": -0.801, "structure_is_from": "the Materials Project"}], "energy_above_that_mixture_meV_per_atom": -46}, "measured": ["Measured: Sommerfeld coefficient 6.83 mJ/(K²·mol of atoms).", "Measured: band gap 0 eV (a metal, no gap).", "Measured: density 6.3 g/cm³ (2H).", "Measured: density 6.3 g/cm³.", "Measured: density 6.28 g/cm³.", "Measured: volume 21.44 Å³/atom (diffraction)."], "structure": {"cell": {"a": 3.472, "c": 12.994}, "sites": [["Nb", "2c", "1/3", "2/3", 0.25], ["Se", "4f", "1/3", "2/3", 0.6216]], "relaxed_in": "r²SCAN+rVV10", "before_relaxation": {"source": "a calculated one from the Materials Project", "space_group": "P6_3/mmc", "cell": {"a": 3.498, "c": 13.482}, "sites": [["Nb", "2c", "1/3", "2/3", 0.25], ["Se", "4f", "1/3", "2/3", 0.6259]]}}, "notes_on_the_results": {"notes": ["Through its 6 Se, Nb shares edges with 6 Nb.", "The strongest bonds, judged by their lengths, form layers, and the shortest contact between those is Se–Se at 3.74 Å.", "Another structure of this formula, a measured one (COD 2310534) in space group P-6m2, lies 2 meV per atom below the crystal, which counts as a tie, and has nearly the same volume.", "The magnetic order is undecided, since the lowest states are too close to rank with confidence.", "Its electrons could fill whole bands, but these overlap the next by at least 0.79 eV."]}, "run_times": {"relaxation_and_ground_state": ["r²SCAN+rVV10 single point, 7 runs (6 atoms): from 5 s (98 k-points, spin-polarised) to 12 s (484 k-points, spin-polarised, light settings) on 4 vCPUs (AMD EPYC), summing to 55 s.", "r²SCAN+rVV10 single point, 6 runs (spin-polarised, light settings): from 4 s (12 atoms, 242 k-points) to 16 s (24 atoms, 108 k-points) on 16 vCPUs (AMD EPYC), summing to 50 s.", "r²SCAN+rVV10 relaxation, 6 runs (spin-polarised): from 7 s (6 atoms, 363 k-points, 7 steps) to 62 s (24 atoms, 192 k-points, 2 steps) on 16 vCPUs (AMD EPYC), summing to 2.6 min.", "r²SCAN+rVV10 single point with band energies, 2 runs (6 atoms, 768 k-points, spin-polarised): 6 s (bands at 29 k-points) and 8 s (bands at 144 k-points) on 16 vCPUs (AMD EPYC).", "Together these used 63 vCPU-minutes."]}}